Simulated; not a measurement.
{"formula": "NaMgCuH4", "space_group": "P2_1/m", "property": "band gap", "method": {"name": "HSE06, without phonons or spin–orbit coupling, but for the values that name the coupling", "program": "dft", "known_error": "In our tests on 80 compounds of Cu or Ag, HSE06 missed the measured gap by 0.35 eV on average, and was usually too narrow."}, "notes": ["HSE06's band edges were sought on its k-mesh, at points where the ground state's bands lie at or near their edges, and where its own levels pointed to a narrower gap. So a place that symmetry doesn't fix is usually taken from those bands, and is only rough.", "Coordinates of k are in the reciprocal axes of the conventional cell."], "structure": {"cell": {"a": 4.839, "b": 4.989, "c": 6.537, "beta": 107.16}, "sites": [["Na", "2e", 0.2179, 0.25, 0.4326], ["Mg", "2e", 0.2727, 0.25, 0.9672], ["Cu", "2e", 0.7151, 0.25, 0.8193], ["H", "2e", 0.9048, 0.25, 0.0642], ["H", "2e", 0.9335, 0.25, 0.6757], ["H", "4f", 0.4939, 0.0029, 0.2197]], "relaxed_in": "r²SCAN", "starting_structure": "a calculated one from the Alexandria database"}, "values": {"band_gap_eV": 3.63, "gap_type": "indirect", "valence_top_at": "near k = (0.18, 0.32, 0.29)", "conduction_bottom_at": "near k = (0.31, 0.37, −0.17)", "least_direct_gap_eV": 3.99, "least_direct_gap_at": "near k = (0.3, 0.28, −0.13)", "band_gap_with_spin_orbit_eV": 3.62}, "ground_state": {"method": "r²SCAN", "program": "dft", "energy_above_hull_meV_per_atom": 12, "band_gap_eV": 3.0, "magnetic_order": "none"}, "notes_on_the_results": {"notes": ["The gap with spin–orbit coupling is HSE06's, less the 0.01 eV that the coupling takes from the gap in r²SCAN on this structure."]}, "run_times": {"this_property": ["HSE06 single point with band energies (14 atoms, 60 k-points, bands at 8 k-points): 16 s on 16 vCPUs (Intel Xeon).", "r²SCAN+SOC single point with band energies (14 atoms, 60 k-points, with a search for the band edges over many further k-points): 10 s on 16 vCPUs (Intel Xeon).", "Together these used 6.9 vCPU-minutes.", "Of these, the runs added for a study of the band edges with spin–orbit coupling (methods run: r²SCAN+SOC) used 2.7 vCPU-minutes.", "A calculation may also rest on runs that weren't added for it."]}}